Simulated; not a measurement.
{"formula": "Li3Y2TiS6", "space_group": "C2/m", "property": "orbital make-up of the electronic states", "method": {"name": "r²SCAN, with Löwdin's projections of the states", "program": "our DFT code", "known_error": "In our tests on 61 crystals, our DFT code and VASP agreed within 0.05 eV on a centre and 1 point on a share nine times in ten, but another choice of orbitals often changes a share by 10 to 60% of itself, and typically moves a centre by 0.1 eV, or by 0.3 for an early metal's d and 0.7 for a metal's p."}, "notes": ["Our DFT code projects the states on free atoms' orbitals, made orthogonal by Löwdin's method, and our own script averages over energy, so counts and shares are approximate.", "A shell's centre is the mean energy of the middle 80% of its filled states, over all its element's atoms, and its marks are the means around their 10% and 90% points. Its count includes its share of the bonds, so a formally empty shell has one too.", "Energies are from the valence-band top, and states are counted down to −17 eV. A shell may have gaps between its marks, so its centre is a mean and needn't be a level. Weight in a distant band can pull a mark far out, and the centre too.", "The shares of the highest filled and the lowest empty state are means over any states that are degenerate with them. Those within 0.3 eV can differ, since a flatter band nearby can outweigh that state.", "The rest of the states lies in shells that aren't named, such as most elements' outer s, or in no orbital, as between the atoms. Most metals' empty p shells aren't projected on, so their neighbours' counts and shares take in part of that weight.", "The d shell of Y is wide enough to take in part of the neighbours' states, so its weight in the filled states can be too high.", "The remaining notes are on the crystal's structure and ground state.", "r²SCAN can choose the wrong magnetic order, or give one to a crystal that really has none."], "caution": "The crystal's structure or ground state is in some doubt; see the notes after the results.", "structure": {"cell": {"a": 6.599, "b": 11.376, "c": 6.495, "beta": 109.22}, "sites": [["Li", "2a", 0, 0, 0], ["Li", "4g", 0, 0.3399, 0], ["Y", "4h", 0, 0.17, 0.5], ["Ti", "2d", 0, 0.5, 0.5], ["S", "4i", 0.2687, 0, 0.7372], ["S", "8j", 0.2417, 0.3429, 0.7483]], "relaxed_in": "r²SCAN", "starting_structure": "a calculated one from the Alexandria database"}, "values": {"filled_shells": {"Y 4d": {"electrons_per_atom": 1.8, "centre_eV": null, "lower_mark_eV": null, "upper_mark_eV": -2.5}, "Ti 3d": {"electrons_per_atom": 2.6, "centre_eV": -2.53, "lower_mark_eV": null, "upper_mark_eV": 0.0}, "S 3p": {"electrons_per_atom": 4.9, "centre_eV": -3.28, "lower_mark_eV": -4.7, "upper_mark_eV": -2.0}}, "shares_within_0.3_eV_of_the_valence_band_top_percent": {"Ti 3d": 78, "S 3p": 14, "Y 4d": 5, "the rest": 3}, "shares_within_0.3_eV_of_the_conduction_band_bottom_percent": {"Ti 3d": 70, "Y 4d": 14, "S 3p": 11, "the rest": 6}, "shares_of_the_highest_filled_state_percent": {"Ti 3d": 78, "S 3p": 16, "Y 4d": 3, "the rest": 2}, "shares_of_the_lowest_empty_state_percent": {"Ti 3d": 59, "Y 4d": 25, "S 3p": 9, "the rest": 7}}, "ground_state": {"method": "r²SCAN", "program": "our DFT code", "energy_above_hull_meV_per_atom": 34, "magnetic_order": "antiferromagnetic"}, "notes_on_the_results": {"notes": ["Part of Y 4d lies far down, among the s bands, which pull its lower mark down to −13.0 eV, and can pull its centre too, which comes out at −4.69 eV, so neither is given as a value.", "Part of Ti 3d lies far down, among the s bands, which pull its lower mark down to −6.5 eV, so that isn't given as a value.", "The remaining notes are on the crystal's structure and ground state.", "Without a U, the gap in r²SCAN of a compound with moments on an open d shell can be several times too narrow."]}, "run_times": {"this_property": ["Our DFT code, r²SCAN single point with density of states (24 atoms, 80 k-points, 441-point k-mesh for the density of states, spin-polarised): 1.7 min on 16 vCPUs (Intel Xeon)."]}}